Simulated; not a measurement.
{"formula": "Ti2Cu2Zn", "space_group": "Cmmm", "property": "relaxed structure and formation energy", "method": {"name": "r²SCAN", "program": "dft", "known_error": "On alloys and other crystals with few anions or none in our tests, it missed measured formation enthalpies by 0.05 eV per atom and volumes by 1.5% on average. Its competing phases and elements may have used any of our builds. Put on one zero, their energies agreed within 0.13 meV per atom in nine of ten, but about one magnetic run in fifty ended in another state."}, "notes": ["A learned potential took the relaxation's first steps, and DFT finished it. No distortion of lower symmetry was looked for, except any that an order of spins or orbitals brings, so the crystal may be unstable against one.", "The hull is built from a list of measured and predicted phases of these elements, in the same method. Most of those were relaxed by a learned potential and then loosely by DFT, which in a few left the potential's cell as it was.", "In our tests the cohesive energies of 22 transition metals missed by 0.4 eV per atom on average, and a compound carries its elements' errors in proportion.", "The states at the Fermi level are averaged over about 0.1 eV.", "The formation energy is relative to ω-Ti (lower in r²SCAN than its usual form), fcc Cu and hcp Zn.", "Our list of phases has no other structure of this formula, so none was compared."], "values": {"formation_energy_eV_per_atom": -0.141, "energy_above_hull_meV_per_atom": 45, "cohesive_energy_eV_per_atom": 3.87, "band_gap_eV": 0.0, "states_at_fermi_level_per_eV_per_atom": 0.63, "unenhanced_sommerfeld_coefficient_mJ_per_K2_per_mol_of_atoms": 1.48, "density_g_per_cm3": 6.92, "volume_Å3_per_atom": 13.83, "magnetic_order": "none", "dimensions_of_bonding": 3, "is_polar": false, "nearest_neighbours_Å": {"Cu–Cu": 2.47, "Cu–Zn": 2.54, "Ti–Ti": 2.59}, "neighbours": {"Ti": "3 Ti (2 at 2.59 and 1 at 2.93 Å), 6 Cu at 2.69 Å and 4 Zn at 2.87 Å", "Cu": "4 Cu (2 at 2.47 and 2 at 2.59 Å), 1 Zn at 2.54 Å and 6 Ti at 2.69 Å", "Zn": "2 Cu at 2.54 Å, 2 Zn at 2.59 Å and 8 Ti at 2.87 Å [cuboctahedron]"}, "lowest_mixture_of_other_formulas": [{"formula": "Ti3Cu4", "space_group": "I4/mmm", "share_of_atoms": 0.467, "formation_energy_eV_per_atom": -0.14, "structure_is_from": "the Materials Project"}, {"formula": "TiZn", "space_group": "P4/mmm", "share_of_atoms": 0.267, "formation_energy_eV_per_atom": -0.263, "structure_is_by_analogy": true}, {"formula": "TiCu2Zn", "space_group": "Fm-3m", "share_of_atoms": 0.267, "formation_energy_eV_per_atom": -0.19, "structure_is_from": "the Materials Project"}], "energy_above_that_mixture_meV_per_atom": 45}, "structure": {"cell": {"a": 4.199, "b": 12.736, "c": 2.586}, "sites": [["Ti", "4i", 0, 0.1152, 0], ["Cu", "4j", 0, 0.3008, 0.5], ["Zn", "2c", 0.5, 0, 0.5]], "relaxed_in": "r²SCAN", "before_relaxation": {"source": "a calculated one from the Alexandria database", "space_group": "Cmmm", "cell": {"a": 4.24, "b": 12.874, "c": 2.605}, "sites": [["Ti", "4i", 0, 0.1148, 0], ["Cu", "4j", 0, 0.3007, 0.5], ["Zn", "2c", 0.5, 0, 0.5]]}}, "notes_on_the_results": {"notes": ["No lower state came from starting with parallel or opposed spins. The first, coarse run had moments, which died in the relaxation."]}, "run_times": {"relaxation_and_ground_state": ["The learned potential PET-MAD, first guess at the structure, which DFT may not use (5 atoms): 21 s on 4 vCPUs (AMD EPYC).", "r²SCAN single point, 11 runs: from 8 s (5 atoms, 640 k-points, light settings) to 36 s (10 atoms, 320 k-points, spin-polarised, light settings) on 4 vCPUs, summing to 3.6 min.", "r²SCAN single point (10 atoms, 384 k-points, spin-polarised, light settings): 8 s on 16 vCPUs (AMD EPYC).", "r²SCAN relaxation, 3 runs (5 atoms): from 10 s (1,296 k-points, 5 steps) to 16 s (540 k-points, spin-polarised, 6 steps) on 16 vCPUs (AMD EPYC), summing to 38 s.", "r²SCAN single point with band energies (5 atoms, 640 k-points, bands at 496 k-points): 20 s on 4 vCPUs (AMD EPYC).", "Together these used 30 vCPU-minutes."]}}